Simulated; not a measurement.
{"subject": "Diffusion of one Co adatom on Rh(111) with a quarter monolayer of S", "series": ["Adatoms on Rh(111) with a quarter monolayer of S, in which the adatom changes", "Co adatoms on Rh(111), with a quarter monolayer of an adsorbate, in which the adsorbate changes"], "substrate": "The cell has Rh₆₄S₄ and one adatom, in 10.69 × 10.69 Å at 60°, and is 23.6 Å high. It was cut from the fcc crystal (a = 3.780 Å in PBEsol), with close-packed rows along x, and its lowest 32 atoms are held. The added element's arrangement is a chosen model, p(2×2) and begun in the fcc hollows, and wasn't compared with others, such as mixed, clustered or misfitted ones. The clean slab was relaxed in each semilocal method, also from one random shake, which found nothing lower by over 0.02 eV. The lowest site's slab was also relaxed without its adatom. It ended under that clean slab, by 0.24 eV in PBEsol (with atoms moved by up to 1.5 Å), 0.21 eV in r²SCAN+rVV10 (with atoms moved by up to 1.5 Å) and 0.22 eV in RPBE (with atoms moved by up to 1.5 Å). So there adsorption energies count from that reconstructed layer, which this cell's size may select, and whose arrangement the site may or may not share. The clean surface's other values, the changes from it and the names of places are of the first structure. No other reconstruction was tried, whatever the real face does.", "method": {"PBEsol": "Plane-wave PAW in the DFT code, with a cutoff of 420 eV (the middle of a smooth one), 3 × 3 k-points centred on Γ, Gaussian smearing of 0.15 eV extrapolated to zero, and a dipole correction. Spin is collinear, with a free moment. Each site and saddle is converged to 0.03 eV/Å on DFT's own forces, and each saddle's DFT curvature along its path is negative or nearly zero, unless a doubt says otherwise. Forces had an SCF tolerance of 1e-6 eV an atom, which is looser than the default. Each energy had the default, and the program's search for lower electronic states. In a magnetic slab that search keeps the order of the slab's moments. Its search took in a site that another search had found, and that proved lower in this method.", "r²SCAN+rVV10": "Converged in the same way at its own lattice constant (+0.2%), with a cutoff of 510 eV. PBEsol's points didn't give its barriers, so it had a search of its own, from those paths.", "RPBE": "Converged in the same way at its own lattice constant (+1.9%), with a cutoff of 420 eV. PBEsol's points didn't give its barriers, so it had a search of its own, from those paths.", "search": "The learned potential PET-OMat-S v1.0.0, corrected to this case's 159 PBEsol points, proposed the structures. From 9 unlike places it found 35 sites and traced 217 paths between sites. Exchange with the surface's atoms isn't covered. Every energy here is DFT's, but which sites a saddle joins, and the stability of each point in other directions, rest on that corrected potential.", "left_out": "The energies have no zero-point or thermal part, and no spin–orbit coupling. The cell is neutral, and the surface has no defects but those named."}, "known_errors": ["No measurement on a strained, capped, alloyed or partly covered metal was compared. Against 87 measured barriers on flat faces, mostly of metals, r²SCAN+rVV10's median error is 26% (0.08 eV), more often too high than too low, which misses our mark of 20%. Between cases that share an adatom or a substrate and differ by over 0.1 eV, it has the right order in 169 of 186 pairs, with a mean error of 47% of the mean difference. The measurements have errors too, and those of different laboratories sometimes differ severalfold. On the 67 that all three have, the median errors are 25% in r²SCAN+rVV10, 26% in PBEsol and 19% in RPBE.", "Against 26 measured adsorption energies of metal atoms, nearly all on metals, r²SCAN+rVV10's median error is 26% (0.53 eV; always guessing the measured median gives 15%), and it binds too strongly in 21. That misses our mark of 10%.", "A harder search from other starts, begun on another potential, was made for 24 random cases of this sort. It changed none of 31 barriers by over 0.03 eV, and 2 more had a value in only one of the searches. Rearranged structures are only met by chance, and it met one over 0.1 eV below the usual search's lowest in 1 of those cases. In one its lowest site was 1.6 eV (20%) higher.", "In 15 random cases on flat metals, two more layers with a finer k-mesh and more vacuum changed barriers by a mean of 0.01 eV (2% of their mean size) and at most 0.03 eV, and adsorption energies by a mean of 0.04 eV (1% or less of their mean size) and at most 0.14 eV. In 1 case the larger cell gave no barrier. In one more the two cells' lowest sites were unlike structures, 2.8 eV apart.", "In 11 random cases on flat metals, a wider cell changed barriers by a mean of 0.01 eV (3% of their mean size) and at most 0.07 eV, and adsorption energies by a mean of 0.04 eV (1% of their mean size) and at most 0.11 eV. In one more the two cells' lowest sites were unlike structures, 1.1 eV apart."], "meanings": "An adsorption energy is from the clean slab and the free atom, and is negative where the atom binds. A barrier for hopping is the highest saddle on the lowest route that was found from the adatom's lowest site to a copy of it, less that site's energy. A structure counts as rearranged, and not as a site, if an atom of the slab has left its place, or if the adatom lies over 2 Å below where it would touch the slab from above (by covalent radii). The capping S isn't counted in that height, so a site may lie between the caps or under them. At a site the S may have moved to the next hollow, but not off the slab.", "doubts": ["Some of these results are doubtful; see the notes after them."], "energies_eV": {"barrier for hopping, in the easiest direction": {"PBEsol": 0.431, "r²SCAN+rVV10": 0.51, "RPBE": 0.475}, "barrier for hopping, in any other direction": {"PBEsol": 0.534, "r²SCAN+rVV10": 0.51, "RPBE": 0.475}, "adsorption energy": {"PBEsol": -4.556, "r²SCAN+rVV10": -3.917, "RPBE": -3.247}, "adsorption energy in the rearranged structure": {"PBEsol": -4.57}}, "agreement_between_methods": ["The barrier for hopping spans 0.079 eV among these 3 methods, or 17% of their mean size.", "The adsorption energy spans 1.309 eV among these 3 methods, or 34% of their mean size.", "They agree on the sign of each energy that more than one of them gives."], "rates_per_second": {"about": "At 25, 100, 250 and 400 °C, for crossing one copy of that saddle from the site that its barrier counts from, by transition-state theory with no tunnelling or recrossing. Every method takes PBEsol's prefactors, which treat the adatom alone, on a held slab, as a quantum harmonic oscillator. The prefactors haven't been checked against measurements, and an error of 0.1 eV in a barrier changes a rate 49-fold at 25 °C and 5.6-fold at 400 °C.", "hopping, in the easiest direction": {"prefactor": "5.5e12, 5.4e12, 5.3e12, 5.3e12 (from vibrations of 3.6, 6.1 and 7.4 THz at the site, and 4.8 and 6.5 THz across the saddle)", "PBEsol": "2.8e5, 8.1e6, 3.7e8, 3.1e9", "r²SCAN+rVV10": "1.3e4, 7.0e5, 6.5e7, 8.0e8", "RPBE": "5.1e4, 2.1e6, 1.4e8, 1.5e9", "fastest_over_slowest": "22, 12, 5.8, 3.9"}, "hopping, in any other direction": {"prefactor": "5.5e12, 5.4e12, 5.3e12, 5.3e12 (assumed to be that for hopping in the easiest direction, so these rates may be tenfold off or more)", "PBEsol": "5.1e3, 3.3e5, 3.8e7, 5.3e8", "r²SCAN+rVV10": "1.3e4, 7.0e5, 6.5e7, 8.0e8", "RPBE": "5.1e4, 2.1e6, 1.4e8, 1.5e9", "fastest_over_slowest": "9.9, 6.3, 3.7, 2.8"}}, "routes_in_PBEsol": {"barrier for hopping, in the easiest direction": "On the corrected potential the route has 6 moves, of 2.6, 2.0, 2.6, 0.3, 0.6 and 0.3 Å, and advances by (-2.7, 4.6) Å.", "barrier for hopping, in any other direction": "On the corrected potential the route has 32 moves, of 0.3, 0.2, 0.4, 0.9, 0.2, 0.3, 2.2, 0.3, 0.2, 0.9, 0.4, 0.3, 0.3, 2.6, 2.0, 2.6, 0.3, 0.6, 0.3, 0.3, 0.3, 0.4, 0.9, 0.2, 0.3, 2.2, 0.3, 0.2, 0.9, 0.4, 0.2 and 0.3 Å, and advances by (-5.4, 0.0) Å. A move of under 0.3 Å is the surface's own rearrangement, such as a dimer's flip."}, "sites_and_saddles_in_PBEsol": {"lowest site": {"nearest_neighbours_A": "1 S at 2.10, 1 S at 2.19, 1 Rh at 2.35, 1 Rh at 2.59, 1 Rh at 2.64", "height_over_the_clean_slab's_outermost_atom_A": 0.33, "most_displaced_atom_of_the_slab": "S, by 1.53 Å, with its neighbours 1 Rh at 2.23, 2 Rh at 2.24 Å", "adatom's_Bader_charge_e": 0.47, "adatom's_Hirshfeld_moment_muB": 1.42, "cell's_moment_muB": 1.83, "atoms_around_the_adatom_A": "Co 0.00 0.00 0.00; S 1.84 0.99 -0.22; S -2.17 0.23 -0.25; Rh -0.95 -0.65 -2.05; Rh 0.41 1.73 -1.89; Rh 1.75 -0.62 -1.87; Rh -2.24 1.75 -1.94; Rh 0.42 -2.89 -2.00; Rh 3.10 1.74 -1.95; Rh -3.60 -0.60 -1.90; Rh -2.24 -2.92 -2.00"}, "saddle of the hop in the easiest direction": {"energy_over_the_lowest_site_eV": 0.431, "nearest_neighbours_A": "1 S at 2.16, 1 Rh at 2.33, 1 S at 2.36, 1 S at 2.38, 1 Rh at 2.63", "height_over_the_clean_slab's_outermost_atom_A": 0.33, "most_displaced_atom_of_the_slab": "S, by 1.68 Å, with its neighbours 1 Rh at 2.27, 1 Rh at 2.30, 1 Rh at 2.32, 1 Co at 2.36 Å", "adatom's_Bader_charge_e": 0.53, "adatom's_Hirshfeld_moment_muB": 1.25, "cell's_moment_muB": 1.46, "adatom's_rough_share_of_the_motion_along_the_path": 0.69, "atoms_around_the_adatom_A": "Co 0.00 0.00 0.00; S 0.86 1.98 -0.09; Rh 0.94 -0.28 -2.12; S 2.09 -1.06 -0.29; S -1.62 -1.74 -0.23; Rh -1.75 -0.25 -1.95; Rh -0.47 2.07 -1.89; Rh -0.44 -2.63 -1.95; Rh 2.24 2.07 -1.90; Rh 2.25 -2.63 -1.92; Rh 3.57 -0.30 -1.90; Rh -3.09 2.08 -1.93"}, "saddle of the hop in another direction": {"energy_over_the_lowest_site_eV": 0.534, "place": "0.2 Å from a bridge", "nearest_neighbours_A": "1 S at 2.14, 1 Rh at 2.32, 1 Rh at 2.33, 1 Rh at 2.74", "height_over_the_clean_slab's_outermost_atom_A": 0.16, "most_displaced_atom_of_the_slab": "S, by 0.37 Å", "adatom's_Bader_charge_e": 0.44, "adatom's_Hirshfeld_moment_muB": 1.81, "cell's_moment_muB": 2.59, "adatom's_rough_share_of_the_motion_along_the_path": 0.4, "atoms_around_the_adatom_A": "Co 0.00 0.00 0.00; S 2.12 -0.28 0.02; Rh 0.50 -1.31 -1.85; Rh -0.89 1.15 -1.81; Rh 1.80 1.15 -1.72; Rh -2.13 -1.20 -1.69; S -3.55 -0.41 -0.13; Rh 3.16 -1.23 -1.76; Rh 0.51 3.44 -1.77; Rh 0.49 0.35 -3.98; Rh -0.86 -3.52 -1.76; Rh -3.54 1.14 -1.77"}, "rearranged structure": {"energy_over_the_lowest_site_eV": -0.014, "nearest_neighbours_A": "1 S at 2.10, 1 S at 2.19, 1 Rh at 2.35, 1 Rh at 2.59, 1 Rh at 2.65", "height_over_the_clean_slab's_outermost_atom_A": 0.32, "most_displaced_atom_of_the_slab": "S, by 2.75 Å, with its neighbours 1 Co at 2.19, 1 Rh at 2.26, 1 Rh at 2.33, 1 Rh at 2.35 Å", "adatom's_Bader_charge_e": 0.47, "adatom's_Hirshfeld_moment_muB": 1.36, "cell's_moment_muB": 1.57, "atoms_around_the_adatom_A": "Co 0.00 0.00 0.00; S -0.10 -2.09 -0.21; S 1.24 1.79 -0.24; Rh -0.14 1.16 -2.04; Rh 1.28 -1.24 -1.89; Rh -1.45 -1.19 -1.87; Rh 2.59 1.11 -1.92; Rh -2.75 1.08 -1.96; Rh -0.13 -3.56 -1.92; Rh 1.24 3.43 -1.90; Rh -1.43 3.43 -1.94"}}, "in_the_other_searches": {"r²SCAN+rVV10": {"lowest site": {"nearest_neighbours_A": "1 S at 2.20, 1 S at 2.24, 1 Rh at 2.43, 1 Rh at 2.46, 1 Rh at 2.89", "size_of_the_adatom's_moment_muB": 2.03}, "saddle of the easiest hop": {"nearest_neighbours_A": "1 S at 2.19, 1 S at 2.24, 1 Rh at 2.42, 1 Rh at 2.48, 1 Rh at 2.88", "size_of_the_adatom's_moment_muB": 2.04}}, "RPBE": {"lowest site": {"nearest_neighbours_A": "1 S at 2.16, 1 S at 2.25, 1 Rh at 2.41, 1 Rh at 2.67, 1 Rh at 2.72", "size_of_the_adatom's_moment_muB": 1.67}, "saddle of the easiest hop": {"nearest_neighbours_A": "1 S at 2.16, 1 S at 2.25, 1 Rh at 2.41, 1 Rh at 2.67, 1 Rh at 2.73", "size_of_the_adatom's_moment_muB": 1.67}}}, "clean_surface": {"work_function_eV": {"PBEsol": 5.27, "r²SCAN+rVV10": 5.38, "RPBE": 5.15}, "largest_Hirshfeld_moment_of_an_atom_muB": {"PBEsol": 0.0, "r²SCAN+rVV10": 0.55, "RPBE": 0.0}}, "free_atom": {"moment_muB": {"PBEsol": 3.0, "r²SCAN+rVV10": 3.0, "RPBE": 3.0}}, "notes_on_the_results": {"doubts": ["The search in PBEsol and r²SCAN+rVV10 ended with a site or path that DFT hadn't converged and that might change a barrier.", "The search in PBEsol, r²SCAN+rVV10 and RPBE stopped at its limit of paths or time, with rival routes untraced, so a barrier may be too high, and the direction that is called the easiest is only the easiest that was found.", "For the rearranged structure, the program warned in r²SCAN+rVV10 that it couldn't confirm the electronic state as the lowest.", "The clean slab is magnetic in r²SCAN+rVV10 (up to 0.55 μB on an atom), but not in PBEsol and RPBE. That magnetism may be an error of the functional, which its values then carry."]}, "run_times": ["r²SCAN+rVV10 relaxation of a bulk metal in the DFT code (1 atoms): 9 s on 8 vCPUs (AMD EPYC).", "r²SCAN+rVV10 relaxation of a clean slab (68 atoms): 1,399 s on 16 vCPUs (AMD EPYC).", "PBEsol relaxation of a bulk metal in the DFT code (1 atoms): 8 s on 8 vCPUs (AMD EPYC).", "PBEsol relaxation of a clean slab, 2 runs (68 atoms): 77 to 306 s each on 16 vCPUs (AMD EPYC).", "search for sites and paths on the learned potential PET-OMat-S v1.0.0 (69 atoms): 300 s on 8 vCPUs (AMD EPYC).", "PBEsol single points that steer the search in the DFT code, 47 runs (69 atoms): 51 to 347 s each on 16 vCPUs (AMD EPYC, AMD EPYC 9755, Intel Xeon, Intel Xeon 6975P-C, Intel Xeon Platinum 8375C).", "search for sites and paths on the learned potential PET-OMat-S v1.0.0, corrected to the DFT points so far (69 atoms): 2,854 s on 8 vCPUs (AMD EPYC).", "search for sites and paths on the learned potential PET-OMat-S v1.0.0, corrected to the DFT points so far, 26 runs (69 atoms): 988 to 21,574 s each on 16 vCPUs (AMD EPYC, Intel Xeon).", "PBEsol points that settle a minimum, and its search for lower states, in the DFT code, 4 runs (69 atoms): 202 to 502 s each on 16 vCPUs (AMD EPYC, Intel Xeon).", "PBEsol points that settle a saddle, and its search for lower states, in the DFT code, 15 runs (69 atoms): 172 to 1,167 s each on 16 vCPUs (AMD EPYC, AMD EPYC 9755, Intel Xeon, Intel Xeon Platinum 8488C).", "PBEsol single point of a clean slab, with the search for lower states, in the DFT code (68 atoms): 312 s on 16 vCPUs (AMD EPYC).", "PBEsol states of a free atom in the DFT code (1 atoms): 26 s on 8 vCPUs (AMD EPYC).", "PBEsol single points for the adatom's vibrations in the DFT code, 2 runs (69 atoms): 480 to 609 s each on 16 vCPUs (AMD EPYC 9755, Intel Xeon 6975P-C).", "r²SCAN+rVV10 single point of a clean slab, with the search for lower states, in the DFT code (68 atoms): 839 s on 16 vCPUs (Intel Xeon 6975P-C).", "r²SCAN+rVV10 states of a free atom in the DFT code (1 atoms): 152 s on 8 vCPUs (AMD EPYC).", "r²SCAN+rVV10 points that settle a minimum, and its search for lower states, in the DFT code (69 atoms): 1,796 s on 16 vCPUs (Intel Xeon 6975P-C).", "r²SCAN+rVV10 points that settle a saddle, and its search for lower states, in the DFT code, 4 runs (69 atoms): 1,242 to 20,195 s each on 16 vCPUs (AMD EPYC 9755, Intel Xeon Platinum 8259CL, Intel Xeon Platinum 8488C).", "r²SCAN+rVV10 single points that steer the search in the DFT code, 72 runs (69 atoms): 23 to 78 s each on one H100.", "r²SCAN+rVV10 points that settle a minimum, and its search for lower states, in the DFT code, 10 runs (69 atoms): 56 to 168 s each on one H100.", "r²SCAN+rVV10 points that settle a saddle, and its search for lower states, in the DFT code, 15 runs (69 atoms): 65 to 203 s each on one H100.", "RPBE relaxation of a bulk metal in the DFT code (1 atoms): 8 s on 8 vCPUs (AMD EPYC).", "RPBE relaxation of a clean slab, 2 runs (68 atoms): 191 to 401 s each on 16 vCPUs (AMD EPYC, Intel Xeon).", "RPBE single point of a clean slab, with the search for lower states, in the DFT code (68 atoms): 836 s on 16 vCPUs (Intel Xeon).", "RPBE states of a free atom in the DFT code (1 atoms): 30 s on 8 vCPUs (AMD EPYC).", "RPBE points that settle a minimum, and its search for lower states, in the DFT code (69 atoms): 454 s on 16 vCPUs (Intel Xeon 6975P-C).", "RPBE points that settle a saddle, and its search for lower states, in the DFT code, 4 runs (69 atoms): 718 to 1,082 s each on 16 vCPUs (AMD EPYC 9755, Intel Xeon 6975P-C, Intel Xeon Platinum 8488C).", "RPBE single points that steer the search in the DFT code, 57 runs (69 atoms): 13 to 27 s each on one H100.", "RPBE points that settle a minimum, and its search for lower states, in the DFT code, 9 runs (69 atoms): 31 to 50 s each on one H100.", "RPBE points that settle a saddle, and its search for lower states, in the DFT code, 7 runs (69 atoms): 39 to 59 s each on one H100.", "PBEsol points that settle a minimum, and its search for lower states, in the DFT code, 2 runs (69 atoms): 26 to 41 s each on one H100.", "PBEsol relaxation of a clean slab (68 atoms): 16 s on one H100.", "PBEsol single point of a clean slab, with the search for lower states, in the DFT code (68 atoms): 18 s on one H100.", "r²SCAN+rVV10 relaxation of a clean slab (68 atoms): 29 s on one H100.", "r²SCAN+rVV10 single point of a clean slab, with the search for lower states, in the DFT code (68 atoms): 40 s on one H100.", "RPBE relaxation of a clean slab (68 atoms): 10 s on one H100.", "RPBE single point of a clean slab, with the search for lower states, in the DFT code (68 atoms): 27 s on one H100."]}